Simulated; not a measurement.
{"formula": "NbPdPtAl", "space_group": "P4mm", "property": "plasma frequency and Fermi velocity", "method": {"name": "r²SCAN", "program": "The DFT code and BoltzTraP2 26.3.1", "known_error": "In our tests on 28 metals, its plasma frequencies missed the measured ones by 13% in the median and were mostly too high, most of all in the magnets Fe and FeSn, at 1.7 and 2.6 times the measured."}, "notes": ["BoltzTraP2 interpolated the bands from 1956 irreducible k-points. The sums over the Fermi surface are at 300 K, without spin–orbit coupling. The plasma frequency is Drude's, unscreened. All electrons are taken to have one mean free path λ, which isn't calculated. Correlations that make electrons heavier are left out."], "values": {"plasma_frequency_eV": 5.68, "rms_fermi_velocity_1e5_m_per_s": 5.97, "resistivity_times_mean_free_path_1e-16_ohm_m2": 9.71, "lowest_plasma_frequency_eV": 4.71, "highest_plasma_frequency_eV": 6.1, "resistivity_times_mean_free_path_along_best_axis_1e-16_ohm_m2": 8.27, "resistivity_times_mean_free_path_along_worst_axis_1e-16_ohm_m2": 14.9}, "structure": {"cell": {"a": 2.871, "c": 7.351}, "sites": [["Nb", "1a", 0, 0, 0], ["Pd", "1b", 0.5, 0.5, 0.2814], ["Pt", "1b", 0.5, 0.5, 0.7208], ["Al", "1a", 0, 0, 0.4976]], "relaxed_in": "r²SCAN", "starting_structure": "a calculated one from the Alexandria database"}, "ground_state": {"method": "r²SCAN", "program": "dft", "energy_above_hull_meV_per_atom": 65, "magnetic_order": "none"}, "notes_on_the_results": {"notes": ["The plasma frequency is 6.10 eV in the ab plane and 4.71 along c, with a root mean square of 5.68. On their own k-mesh, these sums have 0.52 states per eV and atom at the Fermi level.", "The resistivity times λ is 8.27 × 10⁻¹⁶ Ω m² in the ab plane and 14.9 along c, with a harmonic mean of 9.71."]}, "run_times": {"this_property": ["r²SCAN single point with band energies, 6 runs (4 atoms, 726 k-points): from 12 s (bands at 126 k-points) to 18 s (bands at 765 k-points) on 4 vCPUs (AMD EPYC), summing to 90 s.", "r²SCAN single point with band energies (4 atoms, 726 k-points, bands at 1,956 k-points): 13 s on 16 vCPUs (AMD EPYC).", "BoltzTraP2, band interpolation and Boltzmann transport, 4 runs (4 atoms, 4 bands): from 16 s (126 irreducible k-points) to 50 s (1,956 irreducible k-points) on 4 vCPUs (AMD EPYC), summing to 1.8 min.", "Together these used 16 vCPU-minutes."]}}